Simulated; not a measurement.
{"formula": "BiSbTe3", "space_group": "P2/m", "property": "point defect", "of": {"defect": "F on Te's site", "site": ["Te", "1e", 0.5, 0.5, 0]}, "method": {"name": "HSE06 supercell at one k-point, with the atoms relaxed from where r²SCAN+rVV10 left them after a search in PBEsol, and corrected for its size, with r²SCAN+rVV10's changes of energy in a larger supercell of 100 atoms", "program": "VASP 6.6.1, with our DFT code for the band gap and the permittivities, and pydefect 0.10.1 for the correction", "known_error": "Twenty donors' levels were 0.13 eV from measured ones on average, but the eight deeper than 0.1 eV were 0.3 off and the worst 1.2; those tests had no larger supercell and no relaxation in the hybrid."}, "notes": ["Only the nearest neighbours are listed, so longer bonds may be left out. An element's sites are numbered in the order in which the structure lists them.", "The remaining notes are on the crystal's structure and ground state.", "The ground state's two gaps alone don't show whether spin–orbit coupling has inverted the bands.", "Without spin–orbit coupling, the gap in r²SCAN+rVV10 of a compound of Pb, Bi or Po can be far wider than the real one, as it is in PbTe and Bi₂Te₃.", "With spin–orbit coupling a gap in r²SCAN+rVV10 is usually too narrow, unless the bands are inverted, so it needn't be nearer the real one than the gap without."], "values": {"host_band_gap_eV": 0.65, "stable_charges": [1, -1], "transition_levels": [{"charges": "+1/-1", "above_valence_band_eV": 0.5, "below_conduction_band_eV": 0.15}]}, "structure": {"cell": {"a": 7.521, "b": 4.338, "c": 10.715, "beta": 103.49}, "sites": [["Bi", "2m", 0.3964, 0, 0.1946], ["Sb", "2n", 0.1015, 0.5, 0.8087], ["Te", "1a", 0, 0, 0], ["Te", "1e", 0.5, 0.5, 0], ["Te", "2m", 0.207, 0, 0.6467], ["Te", "2n", 0.2762, 0.5, 0.3593]], "relaxed_in": "r²SCAN+rVV10", "starting_structure": "an ordered model of a disordered alloy, made by putting other elements into a structure from the Materials Project or the Crystallography Open Database and relaxing it with the learned potential PET-OMat"}, "ground_state": {"method": "r²SCAN+rVV10", "program": "our DFT code", "energy_above_hull_meV_per_atom": 0, "magnetic_order": "none"}, "notes_on_the_results": {"notes": ["Charges from +1 to −1 were calculated, in a supercell of 50 atoms whose images lie 11.5 Å apart. There, at one mean-value k-point, away from Γ, VASP relaxed 33 defect structures with PBEsol, and then, with r²SCAN+rVV10, the best at each charge that the defect held. A relaxation stops, often at its first step in the second functional, once it is predicted to gain under 4 meV more in the first or 8 meV in the second, and that gain is counted. One that runs out of steps may have up to 50 meV left. The size correction (after Kumagai and Oba) uses a static permittivity of 23 to 154 by axis, from our DFT code's perturbation theory with r²SCAN. That functional gives this crystal a direct gap of only 0.49 eV, so the permittivity is a rough one, from a coarse k-mesh that avoids the points of high symmetry. Each of three sites of Te had its own search through the charges. The numbers here are for the site Te2, on which the defect costs least in r²SCAN+rVV10, to within 0.05 eV, at a charge of −1. Of the four sites that Te has, only three were calculated.", "VASP then relaxed the perfect cell and two of the defect's structures in HSE06, on the same lattice but without dispersion forces. The perfect cell's atoms moved by up to 0.07 Å, which gained 0.09 eV, and the defect's structures were given the same moves beforehand. The valence-band top is the perfect cell's highest level, moved by r²SCAN's step from its k-point to the true top. The gap of 0.65 eV is HSE06's by our DFT code on r²SCAN's structure, plus the 0.02 eV by which relaxing widened it at the cell's k-point. These values leave out spin–orbit coupling, which narrows the ground state's gap by 0.37 eV.", "With r²SCAN+rVV10, VASP also relaxed the states that are stable or nearly so in a larger supercell, of 100 atoms whose images lie 15.1 Å apart, and corrected them likewise. That changed their energies by +0.10 eV at +1 and +0.10 eV at −1. HSE06 wasn't run in that cell, and its energies at those charges are given the same changes.", "As the Fermi level rises through the gap, the defect's charge goes from +1 to −1. (+1/−1) lies 0.50 eV above the valence-band top and 0.15 eV below the conduction-band bottom. It takes more than one electron at once (negative U), and there the charge 0 lies 0.15 eV higher by a hydrogen-like estimate.", "Counting from the valence-band top, the study from r²SCAN+rVV10's energies, in HSE06's gap of 0.63 eV on r²SCAN's structure, has (+1/−1) at 0.44 eV.", "At a charge of +1, it has 2 Bi at 2.42 to 2.46 Å and 1 Sb at 2.90 Å, where Te had 2 Sb at 3.19 Å and 4 Bi at 3.21 Å, and lies 1.1 Å off the site. At a charge of −1, it has 1 Sb at 2.48 Å and 2 Bi at 2.51 to 2.59 Å, where Te had 2 Sb at 3.19 Å and 4 Bi at 3.21 Å, and lies 1.3 Å off the site, and one Sb atom has moved 0.8 Å towards the defect's site.", "The defect's own relaxation in HSE06 gained 0.04 eV at +1 and 0.14 eV at −1.", "The levels on the other sites are only for information, and are from r²SCAN+rVV10's energies in the first supercell, counted from HSE06's valence-band top. On Te4 it costs 0.01 eV less in mid-gap, and has (+1/−1) at 0.52 eV. On Te1 it costs 0.01 eV more in mid-gap, and has (+1/−1) at 0.42 eV."]}, "run_times": {"this_property": ["Our DFT code, r²SCAN single point, 2 runs (10 atoms): 9 s (30 k-points) and 19 s (120 k-points) on 4 vCPUs (AMD EPYC).", "Our DFT code, r²SCAN single point with band energies (10 atoms, 72 k-points, bands at 124 k-points): 15 s on 16 vCPUs (AMD EPYC).", "Our DFT code, r²SCAN single point with band energies, 3 runs (10 atoms): from 14 s (70 k-points, bands at 4 k-points) to 20 s (72 k-points, bands at 33 k-points) on 4 vCPUs (AMD EPYC), summing to 49 s.", "Our DFT code, HSE06 single point with band energies (10 atoms, 50 k-points, bands at 7 k-points): 4.8 min on 16 vCPUs (AMD EPYC).", "Our DFT code, r²SCAN DFPT permittivity and Born charges with their ground state (10 atoms, 30 k-points): 2.0 min on 16 vCPUs (AMD EPYC).", "Our DFT code, r²SCAN DFPT Γ-point phonons with their ground state (10 atoms, 30 k-points): 6.3 min on 16 vCPUs (AMD EPYC).", "pydefect, finite-size charge corrections, 33 runs: 2 to 5 s each on 4 vCPUs, summing to 1.8 min.", "Its runs, timed or not, include those on the perfect crystal, and the semilocal search for the defect's structures."]}}